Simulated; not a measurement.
{"formula": "Cu2Au6Ga", "space_group": "P4_2/mnm", "property": "electric field gradients and quadrupole couplings", "method": {"name": "r²SCAN", "program": "dft", "known_error": "These runs use's own PAW data, which differ from the ground state's."}, "notes": ["The gradients are for atoms at rest. Vzz is the tensor's principal value of largest size. A coupling is the size of eQVzz/h, for the isotope's tabulated quadrupole moment Q (Stone, IAEA, INDC(NDS)-0833, 2021). A site's number counts its element's sites in the structure's order.", "Spin–orbit coupling is left out, which can move the gradients at and beside Au. In our tests it moved some heavy elements' by next to nothing, and Bi's in Bi₂Se₃ by over half."], "caution": "Some of these results are doubtful; see the notes after them.", "values": {"sites": {"Cu": {"Vzz_1e21_V_per_m2": -0.72, "asymmetry": 0.13, "isotope": "63Cu", "quadrupole_coupling_size_MHz": 3.84, "highest_NQR_line_MHz": 1.92}, "Au1": {"Vzz_1e21_V_per_m2": -4.1, "asymmetry": 0.02, "Vzz_axis": "at right angles to c", "isotope": "197Au", "quadrupole_coupling_size_MHz": 54.2, "highest_NQR_line_MHz": 27.1}, "Au2": {"Vzz_1e21_V_per_m2": 6.28, "asymmetry": 0.1, "Vzz_axis": "at right angles to c (towards a neighbouring Au)", "isotope": "197Au", "quadrupole_coupling_size_MHz": 83.1, "highest_NQR_line_MHz": 41.6}, "Ga": {"Vzz_1e21_V_per_m2": 2.77, "asymmetry": 0.08, "isotope": "69Ga", "quadrupole_coupling_size_MHz": 11.5, "highest_NQR_line_MHz": 5.74}}}, "structure": {"cell": {"a": 8.289, "c": 4.177}, "sites": [["Cu", "4f", 0.306, 0.306, 0], ["Au", "4g", 0.3647, 0.6353, 0], ["Au", "8i", 0.02, 0.6766, 0], ["Ga", "2a", 0, 0, 0]], "relaxed_in": "r²SCAN", "starting_structure": "a calculated one from the Alexandria database"}, "ground_state": {"method": "r²SCAN", "program": "dft", "energy_above_hull_meV_per_atom": 13, "magnetic_order": "none"}, "notes_on_the_results": {"notes": ["At Au1, a coarser mesh of k-points changes the gradient by 9%.", "By Löwdin's projections in the DFT code, Au1's d orbitals hold 9.70 electrons, and dxy + dx²−y² − (dxz + dyz)/2 − dz² is −0.04, with z along the axis of Vzz; Au2's d orbitals hold 9.74 electrons, and dxy + dx²−y² − (dxz + dyz)/2 − dz² is +0.03, with z along the axis of Vzz. These counts move charge from anions to cations, so they compare only between sites with like neighbours, and to about 0.03 electron. A positive imbalance makes Vzz more positive, but uneven p orbitals, which aren't counted, often outweigh it.", "The gradient at Au1 and Au2 is less sure than the known error says. Those of linear gold(I) were 11 to 38% too small, and those of square-planar gold(III) up to 1.9 mm/s off, most of all where the measured one is near zero.", "At Cu and Ga, a coarser mesh of k-points may change the gradient by up to a quarter, or by 0.04 × 10²¹ V/m² where it is small."]}, "run_times": {"this_property": ["r²SCAN single point with electric field gradients (18 atoms, 648 k-points): 51 s on 4 vCPUs (Intel Xeon).", "r²SCAN single point with electric field gradients on a coarser k-mesh as a check (18 atoms, 300 k-points): 39 s on 4 vCPUs (Intel Xeon).", "r²SCAN single point (18 atoms, 300 k-points): 2.4 min on 4 vCPUs (Intel Xeon).", "Together these used 16 vCPU-minutes."]}}